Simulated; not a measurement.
{"material": "amorphous SiO₂/largely crystalline HfO₂ with an oxide layer of 75% P and 25% Sr", "family": "dipole layers between amorphous silica and largely crystalline hafnia", "design": {"dopant": "Sr", "codopant": "P", "share": 75}, "added_cations_1e14_per_cm2": {"P": 5.44, "Sr": 1.81}, "method": "Learned potentials made this structure. NEP89 quenched the two films, and PET-MAD relaxed them, and then, with every mass set to 25 u, melted the middle of the stack at 5000 K, held it at 3200 K for 4.5 ps, cooled it to 1400 K in 9 ps and then to 100 K, and relaxed it. r²SCAN at 500 eV (PAW, Γ point, dipole correction) then relaxed it for up to 12 steps, towards 0.12 eV/Å. Atoms tagged 0 stayed where the potentials put them, and those tagged 2 moved as one body. The undoped stacks' and crystalline oxides' values were calculated beforehand in the DFT code, with the same PAW files. A threshold shift is the vacuum step of a blank, which is the same stack with a layer of HfO₂, less this stack's. In trials with P alone, no chain of bonds joined the silica to the hafnia in 3 of 16 cells. The shift of such a cell is that of two separate faces with the oxide between them, and not of a bonded gate stack.", "check_against_measurements": "This method missed its check: for six elements, differences between mean shifts were 0.32 V off, where 0.25 was allowed and predicting no change gives 0.44. That supports a large change's direction, and not its size. The other quantities are unchecked. No measured shift was compared for P. Measured with Sr alone, in other stacks: the most negative of five caps of unknown dose (Kirsch et al., Applied Physics Letters, 2008), whose shifts were 0.25 to 0.6 V in size (Sivasubramani et al., VLSI Symposium 2007).", "limits": "There is no silicon channel, gate metal or fixed charge, and the layer was put at the interface by hand. The potentials have no explicit long-range electrostatics. PET-MAD's energies favour large dipoles more than r²SCAN's do, so it probably exaggerates differences between layers. The slab's free faces can set its gap. The melt's height is fixed by an assumed volume for each oxide, which the added thickness mostly repeats.", "note": "This is one small glass. Its step scatters from glass to glass by 0.6 to 1.2 V, depending on the layer, so only the mean of many is a prediction. A state's shares are as the DFT code divides it among the atoms, and another division would give other shares.", "zero_of_the_shifts": "The blank only adds HfO₂ to HfO₂, which should shift nothing, yet its vacuum step lies 0.26 ± 0.05 V from that of the stack with no layer, for an unknown cause. So the zero of these shifts is unsure by about that much, and those from the blank were mostly more negative than the measured ones.", "threshold_shift_of_all_cells_V": {"mean": -0.526, "standard_error": 0.096, "cells": 126, "mean_from_the_stack_with_no_layer": -0.262}, "r2SCAN": {"vacuum_step_hafnia_less_silica_eV": -0.625, "slab_gap_eV": 4.065, "highest_filled_state_shares": {"Si": 0.0, "O": 0.94, "Hf": 0.06, "P": 0.0, "Sr": 0.0}, "lowest_empty_state_shares": {"Si": 0.0, "O": 0.41, "Hf": 0.59, "P": 0.0, "Sr": 0.0}, "threshold_shift_V": -0.779, "largest_force_left_eV_per_angstrom": 0.096, "dopants": {"P": {"effective_coordination_number": 3.88, "oxygen_bond_angstrom": 1.536, "share_of_its_oxygens_on_Si": 0.09, "share_of_its_oxygens_on_Hf": 0.59}, "Sr": {"effective_coordination_number": 4.6, "oxygen_bond_angstrom": 2.496, "share_of_its_oxygens_on_Si": 0.0, "share_of_its_oxygens_on_Hf": 0.5}}, "Si_O_Si_bridges": 47, "oxygens_on_one_Si": 2, "O_O_bonds": 0}, "structure_from_the_learned_potentials": {"cell_angstrom": [10.5, 10.5, 30.0], "elements": "Si O Si O O Si Si O Si O O O O Si O Si O O O O Si O Si O O Si Si Si O O O O Si O O Si O O O Si O O O Si O Si O O O O O O O Si Si O O O O O O O Si Si Si O Si O O Si O O O Hf O O O Hf Hf O Hf O O O O O O O O O O Hf O O O Hf O O O Hf O O O O O Hf O O O Hf O Hf O Hf Hf O Hf O O O O O Hf Hf O Hf Hf O O O Hf O Hf Hf O O Hf O O O Hf O Hf Hf O O O O P Sr O O P O O P O O O O Sr P O P P O O O O", "tags": "0000110001101111111110100001111010101101010011010100110011100000000011001221112122121221222111111121221122212212212212111222111122122112212221111111111111111111111111111", "positions_angstrom": [[4.75, 7.036, 8.652], [2.42, 5.132, 5.906], [0.911, 1.338, 6.171], [9.968, 1.146, 5.402], [8.229, 0.463, 11.947], [7.365, 5.683, 9.379], [4.015, 5.354, 6.284], [6.361, 6.863, 8.862], [9.177, 10.267, 5.835], [10.369, 8.309, 9.94], [5.504, 0.816, 11.847], [8.077, 5.046, 8.005], [1.718, 3.83, 12.456], [4.147, 0.725, 10.961], [6.428, 4.792, 10.422], [0.38, 8.454, 11.485], [2.917, 4.385, 10.274], [10.07, 7.374, 12.327], [4.504, 0.831, 9.382], [2.256, 8.73, 9.222], [1.59, 4.652, 9.402], [4.184, 5.686, 7.893], [3.062, 8.432, 10.59], [8.884, 2.545, 8.117], [4.571, 6.675, 5.496], [6.017, 2.934, 6.259], [1.333, 4.062, 6.5], [6.97, 1.297, 11.387], [1.927, 7.958, 11.658], [7.827, 6.712, 12.946], [3.621, 9.751, 11.286], [9.097, 10.41, 7.475], [0.22, 3.682, 11.829], [2.568, 8.235, 5.515], [3.027, 1.845, 11.258], [8.727, 3.839, 7.144], [0.188, 9.978, 12.036], [7.033, 1.212, 9.76], [7.56, 3.459, 6.054], [9.04, 6.21, 11.951], [10.188, 4.301, 6.506], [7.098, 2.82, 11.898], [1.618, 2.688, 5.665], [0.97, 7.788, 8.868], [1.275, 6.22, 9.115], [9.771, 0.733, 11.506], [4.386, 8.223, 7.592], [10.232, 2.164, 12.082], [6.209, 0.022, 7.511], [9.85, 0.764, 9.9], [0.701, 8.116, 7.333], [10.209, 9.089, 5.315], [0.337, 4.004, 10.226], [3.053, 3.438, 11.596], [6.171, 10.5, 5.881], [0.667, 1.459, 7.771], [8.532, 6.207, 10.408], [4.547, 3.767, 12.09], [4.172, 7.338, 10.148], [5.818, 1.536, 5.42], [7.659, 10.104, 5.305], [1.819, 3.884, 8.021], [4.148, 8.184, 5.969], [5.887, 1.155, 8.62], [1.2, 8.951, 6.029], [4.926, 4.071, 5.866], [9.696, 1.158, 8.361], [5.078, 9.391, 5.38], [9.636, 4.768, 12.394], [6.098, 4.08, 11.852], [1.77, 10.483, 6.041], [5.759, 2.565, 7.83], [5.802, 9.68, 18.47], [4.29, 2.456, 24.271], [0.29, 9.46, 22.682], [7.914, 1.799, 18.189], [9.075, 8.753, 16.763], [2.856, 9.507, 20.395], [6.956, 7.706, 23.168], [4.083, 3.578, 15.76], [4.293, 5.955, 24.27], [3.147, 0.707, 24.692], [2.026, 0.833, 21.051], [5.589, 7.705, 24.64], [9.574, 6.7, 20.361], [0.292, 5.958, 22.682], [5.54, 9.459, 22.684], [6.955, 7.64, 21.089], [0.337, 4.206, 24.637], [8.066, 2.456, 22.879], [8.068, 5.956, 22.877], [1.048, 5.748, 20.178], [4.229, 4.17, 21.105], [7.709, 6.64, 18.075], [1.564, 4.039, 21.064], [4.283, 0.805, 18.16], [2.869, 6.071, 19.5], [0.516, 1.906, 17.673], [8.396, 4.206, 24.69], [7.944, 2.445, 20.162], [5.538, 2.457, 22.684], [3.148, 7.707, 24.692], [5.713, 2.537, 18.922], [1.454, 7.98, 20.949], [0.287, 2.455, 22.68], [9.542, 2.455, 24.267], [3.146, 4.207, 24.695], [7.236, 4.156, 21.106], [5.588, 4.205, 24.64], [9.544, 9.455, 24.27], [3.048, 2.321, 19.112], [9.541, 5.955, 24.267], [0.34, 0.707, 24.639], [7.231, 8.505, 17.523], [1.705, 4.206, 23.166], [2.818, 9.457, 22.88], [3.826, 2.309, 20.968], [5.54, 5.956, 22.683], [3.016, 1.864, 14.119], [9.793, 1.97, 20.258], [8.174, 9.154, 19.435], [8.398, 0.708, 24.695], [4.292, 9.457, 24.269], [6.955, 0.706, 23.169], [1.002, 8.408, 16.15], [7.625, 5.865, 20.048], [4.395, 6.129, 20.796], [10.125, 6.468, 16.989], [2.815, 2.457, 22.882], [2.819, 5.955, 22.88], [6.2, 9.491, 20.445], [5.588, 0.708, 24.642], [1.705, 0.706, 23.165], [8.689, 4.971, 17.101], [4.387, 8.247, 20.658], [8.067, 9.457, 22.886], [1.707, 7.706, 23.166], [4.538, 0.426, 20.394], [8.398, 7.704, 24.694], [0.339, 7.708, 24.638], [6.954, 4.206, 23.166], [5.707, 5.83, 19.447], [9.87, 8.603, 20.315], [0.959, 2.655, 19.474], [9.756, 3.5, 16.198], [3.174, 1.28, 16.497], [1.672, 3.192, 15.864], [0.16, 1.249, 15.276], [10.39, 7.994, 17.045], [2.034, 10.113, 14.842], [0.251, 8.367, 18.567], [4.139, 8.781, 14.94], [5.386, 8.138, 15.404], [0.579, 4.485, 18.78], [5.746, 7.003, 14.245], [6.611, 2.379, 17.613], [5.365, 7.348, 16.732], [6.842, 3.747, 16.946], [6.405, 4.824, 13.289], [8.458, 4.319, 18.976], [4.456, 5.13, 17.501], [6.959, 6.047, 14.034], [7.692, 5.733, 15.291], [0.329, 2.385, 16.219], [3.098, 2.488, 15.476], [7.098, 0.748, 21.032], [2.928, 9.885, 18.521], [5.829, 1.375, 16.78], [6.647, 8.998, 15.568]]}, "structure_after_r2SCAN": {"cell_angstrom": [10.5, 10.5, 30.0], "elements": "Si O Si O O Si Si O Si O O O O Si O Si O O O O Si O Si O O Si Si Si O O O O Si O O Si O O O Si O O O Si O Si O O O O O O O Si Si O O O O O O O Si Si Si O Si O O Si O O O Hf O O O Hf Hf O Hf O O O O O O O O O O Hf O O O Hf O O O Hf O O O O O Hf O O O Hf O Hf O Hf Hf O Hf O O O O O Hf Hf O Hf Hf O O O Hf O Hf Hf O O Hf O O O Hf O Hf Hf O O O O P Sr O O P O O P O O O O Sr P O P P O O O O", "tags": "0000110001101111111110100001111010101101010011010100110011100000000011001221112122121221222111111121221122212212212212111222111122122112212221111111111111111111111111111", "positions_angstrom": [[4.75, 7.036, 8.652], [2.42, 5.132, 5.906], [0.911, 1.338, 6.171], [9.968, 1.146, 5.402], [8.216, 0.43, 11.942], [7.373, 5.687, 9.365], [4.015, 5.354, 6.284], [6.361, 6.863, 8.862], [9.177, 10.267, 5.835], [10.365, 8.316, 9.93], [5.475, 0.806, 11.815], [8.077, 5.046, 8.005], [1.685, 3.858, 12.421], [4.116, 0.729, 10.929], [6.452, 4.802, 10.423], [0.359, 8.453, 11.477], [2.902, 4.41, 10.278], [10.024, 7.391, 12.319], [4.501, 0.8, 9.357], [2.254, 8.729, 9.218], [1.583, 4.656, 9.4], [4.184, 5.686, 7.893], [3.047, 8.432, 10.592], [8.884, 2.545, 8.117], [4.571, 6.675, 5.496], [6.017, 2.934, 6.259], [1.333, 4.062, 6.5], [6.955, 1.26, 11.379], [1.9, 7.938, 11.642], [7.706, 6.719, 12.743], [3.566, 9.768, 11.286], [9.097, 10.41, 7.475], [0.189, 3.695, 11.801], [2.568, 8.235, 5.515], [2.999, 1.865, 11.155], [8.727, 3.839, 7.144], [0.189, 9.985, 12.022], [7.034, 1.185, 9.751], [7.56, 3.459, 6.054], [9.017, 6.224, 11.886], [10.188, 4.301, 6.506], [7.095, 2.789, 11.85], [1.618, 2.688, 5.665], [0.97, 7.788, 8.868], [1.27, 6.222, 9.099], [9.752, 0.736, 11.504], [4.386, 8.223, 7.592], [10.198, 2.181, 12.048], [6.209, 0.022, 7.511], [9.838, 0.756, 9.896], [0.701, 8.116, 7.333], [10.209, 9.089, 5.315], [0.316, 4.011, 10.199], [3.03, 3.432, 11.588], [6.171, 10.5, 5.881], [0.667, 1.459, 7.771], [8.578, 6.221, 10.329], [4.541, 3.75, 12.045], [4.169, 7.35, 10.146], [5.818, 1.536, 5.42], [7.659, 10.104, 5.305], [1.819, 3.884, 8.021], [4.148, 8.184, 5.969], [5.887, 1.155, 8.62], [1.2, 8.951, 6.029], [4.926, 4.071, 5.866], [9.696, 1.158, 8.361], [5.078, 9.391, 5.38], [9.602, 4.787, 12.357], [6.095, 4.044, 11.822], [1.77, 10.483, 6.041], [5.759, 2.565, 7.83], [5.659, 9.705, 18.169], [4.114, 2.449, 23.959], [0.114, 9.453, 22.371], [7.793, 1.807, 17.857], [8.915, 8.736, 16.474], [2.675, 9.509, 20.056], [6.78, 7.699, 22.856], [3.959, 3.6, 15.482], [4.117, 5.948, 23.958], [2.971, 0.7, 24.381], [1.835, 0.839, 20.719], [5.413, 7.698, 24.329], [9.41, 6.72, 20.046], [0.116, 5.951, 22.37], [5.365, 9.452, 22.372], [6.767, 7.63, 20.784], [0.162, 4.199, 24.326], [7.89, 2.449, 22.567], [7.893, 5.95, 22.566], [0.854, 5.729, 19.872], [4.056, 4.181, 20.815], [7.576, 6.638, 17.826], [1.395, 4.018, 20.751], [4.169, 0.828, 17.871], [2.682, 6.063, 19.224], [0.384, 1.902, 17.365], [8.221, 4.2, 24.378], [7.773, 2.44, 19.842], [5.362, 2.451, 22.372], [2.973, 7.7, 24.38], [5.611, 2.554, 18.615], [1.28, 7.978, 20.639], [0.111, 2.448, 22.368], [9.366, 2.448, 23.955], [2.97, 4.2, 24.383], [7.063, 4.14, 20.808], [5.412, 4.198, 24.328], [9.369, 9.449, 23.959], [2.919, 2.343, 18.81], [9.366, 5.948, 23.956], [0.164, 0.701, 24.328], [7.089, 8.492, 17.26], [1.529, 4.2, 22.855], [2.643, 9.45, 22.568], [3.666, 2.326, 20.684], [5.365, 5.949, 22.371], [2.936, 1.892, 13.834], [9.624, 1.95, 19.938], [7.998, 9.135, 19.149], [8.223, 0.702, 24.383], [4.116, 9.45, 23.957], [6.779, 0.7, 22.857], [0.853, 8.454, 15.889], [7.445, 5.862, 19.778], [4.217, 6.144, 20.507], [10.05, 6.512, 16.826], [2.64, 2.45, 22.57], [2.644, 5.949, 22.569], [6.019, 9.496, 20.152], [5.413, 0.701, 24.33], [1.529, 0.699, 22.854], [8.624, 4.989, 16.889], [4.21, 8.261, 20.335], [7.891, 9.45, 22.575], [1.531, 7.7, 22.854], [4.374, 0.436, 20.091], [8.222, 7.697, 24.382], [0.164, 7.701, 24.327], [6.779, 4.2, 22.854], [5.527, 5.816, 19.165], [9.697, 8.627, 20.053], [0.806, 2.621, 19.189], [9.641, 3.521, 15.902], [3.045, 1.294, 16.202], [1.553, 3.203, 15.567], [0.039, 1.278, 14.956], [10.257, 8.045, 16.802], [1.922, 10.125, 14.584], [0.088, 8.496, 18.303], [3.964, 8.701, 14.662], [5.219, 8.111, 15.165], [0.396, 4.457, 18.478], [5.621, 6.954, 14.032], [6.497, 2.411, 17.289], [5.202, 7.331, 16.492], [6.743, 3.783, 16.645], [6.431, 4.754, 13.265], [8.314, 4.315, 18.724], [4.214, 5.137, 17.254], [6.892, 6.076, 13.887], [7.675, 5.89, 15.133], [0.202, 2.399, 15.919], [2.982, 2.507, 15.201], [6.934, 0.745, 20.725], [2.812, 9.902, 18.195], [5.69, 1.423, 16.463], [6.454, 9.0, 15.309]]}, "run_times": ["melt and quench of 2 cells with the learned potential PET-MAD, 64 runs (169 atoms): 3,320 to 8,867 s each on 4 vCPUs (AMD EPYC).", "r²SCAN relaxation, 127 runs (169 atoms): 142 to 1,340 s each on 16 vCPUs (AMD EPYC, Intel Xeon).", "HSE06 single point, 4 runs (169 atoms): 420 to 1,516 s each on 16 vCPUs (AMD EPYC, Intel Xeon)."]}